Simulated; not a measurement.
{"formula": "Cs2KPmCl6", "space_group": "P2_1/c", "property": "relaxed structure and formation energy", "method": {"name": "r²SCAN+rVV10", "program": "our DFT code"}, "notes": ["A learned potential took the relaxation's first steps, and DFT finished it. No distortion of lower symmetry was looked for, except any that an order of spins or orbitals brings, so the crystal may be unstable against one.", "The hull is built from a list of measured and predicted phases of these elements, in the same method. Most of those were relaxed by a learned potential and then loosely by DFT, which in a few left the potential's cell as it was.", "The density takes Pm's mass number as 145.", "A label such as Cl1 counts that element's sites, in the structure's order.", "The formation energy is relative to bcc Cs, bcc K, double hcp Pm and Cl₂ molecules.", "Pm is calculated as trivalent, with its 4f electrons held in the core, so their moment and levels are left out. Its PAW file is pslibrary's, regenerated with an added f projector that was set by agreement with VASP.", "Holding 4f in the core leaves false steps in formation energy from one lanthanide to the next. The energy above the hull mostly cancels these steps. A frozen 4f shell overstates the lanthanides' contraction. In our r²SCAN tests against measured cells, insulators' volumes were typically 2% too large with Pr or Nd and 1 to 2% too small with Dy to Tm, against 0.5% too large with Y, La or Lu.", "Promethium has no stable isotope, so this crystal is radioactive.", "The gap in r²SCAN+rVV10 is usually too narrow, but the 4f levels that are left out, above all Pr's and Tb's, can really lie inside a wide gap, and make the real one narrower still."], "caution": "Some of these results are doubtful; see the notes after them.", "structure": {"cell": {"a": 7.722, "b": 8.034, "c": 13.579, "beta": 124.34}, "sites": [["Cs", "4e", 0.2344, 0.0561, 0.7505], ["K", "2a", 0, 0, 0], ["Pm", "2d", 0.5, 0, 0.5], ["Cl", "4e", 0.1776, 0.1871, 0.4652], ["Cl", "4e", 0.2793, 0.7176, 0.4647], ["Cl", "4e", 0.3316, 0.013, 0.2631]], "relaxed_in": "r²SCAN+rVV10", "before_relaxation": {"source": "a calculated one from the Alexandria database", "space_group": "P2_1/c", "cell": {"a": 7.982, "b": 8.22, "c": 13.891, "beta": 124.9}, "sites": [["Cs", "4e", 0.2343, 0.052, 0.7491], ["K", "2a", 0, 0, 0], ["Pm", "2d", 0.5, 0, 0.5], ["Cl", "4e", 0.1878, 0.1913, 0.462], ["Cl", "4e", 0.268, 0.7287, 0.4566], ["Cl", "4e", 0.3457, 0.0227, 0.2673]]}}, "values": {"formation_energy_eV_per_atom": -2.526, "energy_above_hull_meV_per_atom": 10, "band_gap_eV": 5.71, "gap_is_direct": false, "least_direct_gap_eV": 5.75, "density_g_per_cm3": 3.16, "volume_Å3_per_atom": 34.78, "magnetic_order_without_4f_moments": "none", "dimensions_of_bonding": 3, "is_polar": false, "nearest_neighbours_Å": {"Pm–Cl": 2.71, "K–Cl": 3.0, "Cs–Cl": 3.46}, "neighbours": {"Cs": "9 Cl (8 at 3.46 to 3.81 and 1 at 4.30 Å) [1 more Cl at 4.62 Å]", "K": "6 Cl (2 at 3.00, 2 at 3.02 and 2 at 3.03 Å) [KCl₆ octahedron]", "Pm": "6 Cl at 2.71 Å [PmCl₆ octahedron]", "Cl1": "1 Pm at 2.71 Å, 1 K at 3.03 Å and 3 Cs (1 at 3.46 and 2 at 3.79 Å)", "Cl2": "1 Pm at 2.71 Å, 1 K at 3.02 Å and 3 Cs (1 at 3.50, 1 at 3.79 and 1 at 3.81 Å)", "Cl3": "1 Pm at 2.71 Å, 1 K at 3.00 Å and 3 Cs (1 at 3.50, 1 at 3.53 and 1 at 4.30 Å)"}, "lowest_mixture_of_other_formulas": [{"formula": "Cs3PmCl6", "space_group": "C2/c", "share_of_atoms": 0.667, "formation_energy_eV_per_atom": -2.545, "structure_is_by_analogy": true}, {"formula": "K2PmCl5", "space_group": "Pnma", "share_of_atoms": 0.267, "formation_energy_eV_per_atom": -2.576, "structure_is_by_analogy": true}, {"formula": "KCl", "space_group": "Fm-3m", "share_of_atoms": 0.067, "formation_energy_eV_per_atom": -2.288, "structure_is_from": "the Materials Project"}], "energy_above_that_mixture_meV_per_atom": 10}, "notes_on_the_results": {"notes": ["Learned potentials relaxed some other structures of this formula and put them higher, and DFT didn't calculate them, so one may still be lower.", "No moments survive from a start with parallel spins.", "The band gap is indirect, from the zone-boundary point k = (0.5, 0.5, −0.5) to Γ. The least direct gap lies at a point near k = (0.11, 0, −0.09). Here k is in the reciprocal axes of the conventional cell."], "on_the_method": {"known_error": "On compounds with a large volume per atom in our tests, it missed measured formation enthalpies by 0.06 eV per atom and volumes by 1.7% on average. Its competing phases and elements may have used any of our builds. Put on one zero, their energies agreed within 0.13 meV per atom in nine of ten, but about one magnetic run in fifty ended in another state."}}, "run_times": {"relaxation_and_ground_state": ["The learned potential PET-OMat, first guess at the structure, which DFT may not use (20 atoms): 9 s on 4 vCPUs (AMD EPYC).", "Our DFT code, r²SCAN+rVV10 single point, 2 runs (20 atoms): 12 s (18 k-points, spin-polarised) and 14 s (60 k-points) on 16 vCPUs (Intel Xeon).", "Our DFT code, r²SCAN+rVV10 relaxation (20 atoms, 18 k-points, 6 steps): 23 s on 16 vCPUs (Intel Xeon).", "Our DFT code, r²SCAN+rVV10 single point with band energies, 3 runs (20 atoms, 18 k-points): from 11 s (bands at 19 k-points) to 18 s (bands at 47 k-points) on 16 vCPUs (Intel Xeon), summing to 42 s.", "Together these used 25 vCPU-minutes."]}}